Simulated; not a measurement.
{"formula": "CaAgBi", "space_group": "P6_3mc", "property": "point defect", "of": {"defect": "Pm on Ca's site"}, "method": {"name": "r²SCAN+rVV10 supercell at one k-point, searched from several starting structures in PBEsol, corrected for its size, and set against HSE06's band edges, with the 4f electrons of Pm held in the core, as many as Pm³⁺ has", "program": "VASP 6.6.1, with our DFT code for the band edges and the permittivity, and pydefect 0.10.1 for the correction", "known_error": "This sort of defect wasn't checked systematically, but donors' levels deeper than 0.1 eV were 0.4 eV from measured ones on average, and anion vacancies' 0.6 eV; any level at which the 4f shell of Pm gains or loses an electron is missing, and so is any charge that needs one; formation energies were 0.5 eV off for Schottky and Frenkel pairs, nearly all in halides, and a like calculation of neutral oxygen vacancies was 0.8 eV off; those tests had no host whose gap r²SCAN closes."}, "notes": ["The 4f electrons of Pm are held in the core, so any band edge, level or trapping that they would bring is left out."], "caution": "Some of these results are doubtful; see the notes after them.", "values": {"host_band_gap_eV": 0.13, "stable_charges": [1, 0], "transition_levels": [{"charges": "+1/0", "above_valence_band_eV": 0.12, "below_conduction_band_eV": 0.0, "kind": "shallow donor"}], "formation_energy_with_fermi_level_at_valence_band_top_eV": {"+1": 0.78, "0": 0.9}, "formation_energy_with_fermi_level_in_mid_gap_eV": 0.84, "growth_for_these_energies": {"favours_the_defect": "most", "chemical_potentials_from_elements_at_0_K_eV": {"Pm": -1.86, "Ca": -1.4}, "in_equilibrium_with": ["elemental Ag", "solid PmBi (structure by analogy)"]}}, "structure": {"cell": {"a": 4.826, "c": 7.761}, "sites": [["Ca", "2a", 0, 0, 0], ["Ag", "2b", "1/3", "2/3", 0.1828], ["Bi", "2b", "1/3", "2/3", 0.7842]], "relaxed_in": "r²SCAN+rVV10", "starting_structure": "a calculated one from the Materials Project"}, "ground_state": {"method": "r²SCAN+rVV10", "program": "our DFT code", "energy_above_hull_meV_per_atom": 0, "magnetic_order": "none"}, "notes_on_the_results": {"notes": ["Charges from +1 to −3 were calculated, in a supercell of 48 atoms whose images lie 9.7 Å apart. There, at one mean-value k-point, away from Γ, VASP relaxed 18 defect structures with PBEsol, and then, with r²SCAN+rVV10, the best at each charge that the defect held. A relaxation stops, often at its first step in the second functional, once it is predicted to gain under 4 meV more in the first or 8 meV in the second, and that gain is counted. One that runs out of steps may have up to 50 meV left. The size correction (after Kumagai and Oba) uses a static permittivity of 27 to 34 by axis, from our DFT code's perturbation theory with r²SCAN. That functional gives this crystal a direct gap of only 0.12 eV, so the permittivity is a rough one, from a coarse k-mesh that avoids the points of high symmetry.", "Aligned by the mean electrostatic potential, HSE06's valence-band top lies 0.10 eV below r²SCAN+rVV10's, and its conduction-band bottom 0.06 eV below r²SCAN+rVV10's, whose gap is 0.09 eV with the supercell's settings. Spin–orbit coupling is left out, and may narrow that gap by up to about 1 eV. Unless it is said below, a deep level stays put while those edges move, so its depth changes by that edge's shift.", "The level (+1/0) is shallow: no deeper state of its electron was found by a search that began in PBEsol, and a hydrogen-like model with a calculated band mass of 0.13 free-electron masses binds it by under 0.01 eV.", "At a charge of +1, it has 6 Ag at 3.14 to 3.73 Å, 6 Bi at 3.21 to 3.57 Å and 2 Ca at 3.90 to 3.94 Å, where Ca had 6 Ag at 3.13 to 3.72 Å, 6 Bi at 3.25 to 3.55 Å and 2 Ca at 3.88 Å.", "With the Fermi level at the valence-band top, the formation energy is 1.54 eV at a charge of −1, 2.12 eV at −2 and 2.98 eV at −3. By these runs those charges are never stable, and in a larger cell the defect may not keep them.", "With so narrow a gap in r²SCAN the bands are far from parabolic, so the band mass is rough, and so is a shallow level's depth. Only the nearest neighbours are listed, so longer bonds may be left out.", "The remaining notes are on the crystal's structure and ground state.", "In r²SCAN+rVV10, a gap as narrow as this crystal's is often half the real one, or less.", "Spin–orbit coupling takes the ground state's density of states at the Fermi level from 0.00 to 0.04 per eV per atom."]}, "run_times": {"this_property": ["Our DFT code, r²SCAN single point, 2 runs (6 atoms): 6 s (75 k-points) and 9 s (320 k-points) on 4 vCPUs (AMD EPYC).", "Our DFT code, r²SCAN single point with band energies, 6 runs (6 atoms): from 9 s (196 k-points, bands at 3 k-points) to 20 s (196 k-points, bands at 88 k-points) on 4 vCPUs (AMD EPYC), summing to 73 s.", "Our DFT code, HSE06 single point with band energies, 4 runs (6 atoms, 144 k-points): from 43 s (bands at 2 k-points) to 2.6 min (bands at 13 k-points) on 16 vCPUs (AMD EPYC), summing to 8.4 min.", "Our DFT code, r²SCAN DFPT permittivity and Born charges with their ground state (6 atoms, 75 k-points): 3.6 min on 4 vCPUs (AMD EPYC).", "Our DFT code, r²SCAN DFPT Γ-point phonons with their ground state (6 atoms, 75 k-points): 12 min on 4 vCPUs (AMD EPYC).", "pydefect, finite-size charge corrections, 26 runs: 2 to 3 s each on 4 vCPUs, summing to 73 s.", "Its runs, timed or not, include those on the perfect crystal, and any on an element, but not those behind its hull of competing phases."]}}